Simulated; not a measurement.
{"formula": "Sr2P2S6·10H2O", "space_group": "P-1", "property": "band gap under pressure", "method": {"name": "r²SCAN+rVV10, from cells of slightly less and more volume with the shape and atoms relaxed, at 0 K", "program": "dft", "known_error": "In our tests of r²SCAN on nine mostly stiff crystals without moments, the gap's dE/d ln V was on average 1.0 eV from the measured one and its dE/dP 7 meV per GPa, though a soft crystal's error per GPa can be many times that."}, "notes": ["Its molecules, chains or layers are only weakly bound to one another, so the modulus, and any slope per GPa, is rough.", "The remaining notes are on the crystal's structure and ground state.", "The gap in r²SCAN+rVV10 is typically 20 to 30% too narrow, by our tests."], "structure": {"cell": {"a": 8.24, "b": 9.047, "c": 12.604, "alpha": 91.49, "beta": 100.78, "gamma": 92.48}, "sites": [["Sr", "2i", 0.0056, -0.0012, 0.3249], ["Sr", "2i", 0.4734, 0.4865, 0.8187], ["H", "2i", 0.019, 0.7582, 0.4955], ["H", "2i", 0.0542, 0.2771, 0.1913], ["H", "2i", 0.0773, 0.2649, 0.8341], ["H", "2i", 0.1065, 0.3539, 0.7335], ["H", "2i", 0.097, 0.6032, 0.7174], ["H", "2i", 0.1642, 0.3181, 0.3028], ["H", "2i", 0.1714, 0.2174, 0.5344], ["H", "2i", 0.1597, 0.6196, 0.1493], ["H", "2i", 0.1877, 0.5395, 0.6298], ["H", "2i", 0.2149, 0.5888, 0.272], ["H", "2i", 0.2222, 0.5826, 0.9747], ["H", "2i", 0.2666, 0.4198, 0.9972], ["H", "2i", 0.29, 0.9591, 0.5615], ["H", "2i", 0.3391, 0.8588, 0.6577], ["H", "2i", 0.3804, 0.9047, 0.4014], ["H", "2i", 0.3708, 0.0763, 0.4108], ["H", "2i", 0.3709, 0.18, 0.1159], ["H", "2i", 0.3785, 0.1523, 0.8778], ["H", "2i", 0.4363, 0.8345, 0.1308], ["H", "2i", 0.529, 0.764, 0.9697], ["P", "2i", 0.1053, 0.9223, 0.0103], ["P", "2i", 0.4553, 0.6153, 0.4971], ["O", "2i", 0.0557, 0.274, 0.2692], ["O", "2i", 0.0627, 0.1656, 0.5103], ["O", "2i", 0.0923, 0.2535, 0.7592], ["O", "2i", 0.1798, 0.5315, 0.7064], ["O", "2i", 0.2306, 0.559, 0.1998], ["O", "2i", 0.2639, 0.9361, 0.6321], ["O", "2i", 0.3123, 0.9829, 0.4225], ["O", "2i", 0.312, 0.5141, 0.977], ["O", "2i", 0.428, 0.2679, 0.0939], ["O", "2i", 0.4728, 0.2246, 0.8852], ["S", "2i", 0.0027, 0.2868, 0.0008], ["S", "2i", 0.2057, 0.5888, 0.4579], ["S", "2i", 0.2316, 0.9469, 0.8901], ["S", "2i", 0.2392, 0.9728, 0.1597], ["S", "2i", 0.442, 0.2777, 0.6147], ["S", "2i", 0.4565, 0.2948, 0.3524]], "relaxed_in": "r²SCAN+rVV10", "starting_structure": "a measured one from the Crystallography Open Database"}, "values": {"gap_slope_with_pressure_meV_per_GPa": 60.3, "gap_slope_with_log_volume_eV": -1.66, "least_direct_gap_slope_with_log_volume_eV": -1.66, "hydrostatic_bulk_modulus_GPa": 27.5}, "ground_state": {"method": "r²SCAN+rVV10", "program": "dft", "energy_above_hull_meV_per_atom": 25, "band_gap_eV": 3.76, "magnetic_order": "none"}, "notes_on_the_results": {"notes": ["With 2% less and more volume (steps of 0.02 in ln V), and the shape and atoms relaxed, the pressure changes by +0.58 and −0.52 GPa, which is a bulk modulus of 27.5 GPa. Each 1% of volume changes a by 0.30%, b by 0.35% and c by 0.27%, and the angles too.", "The r²SCAN+rVV10 gap changes by +34 meV when squeezed and by −32 meV when stretched, so dE/d ln V is −1.66 eV and dE/dP is 60.3 meV per GPa.", "The least direct gap changes by +34 meV when squeezed and by −32 meV when stretched, so its dE/d ln V is −1.66 eV and its dE/dP is 60.4 meV per GPa."]}, "run_times": {"this_property": ["r²SCAN+rVV10 relaxation in a fixed cell, 9 runs (80 atoms, 48 k-points): from 20 s (1 step) to 3.5 min (7 steps) on 16 vCPUs, summing to 15 min.", "r²SCAN+rVV10 single point with band energies, 3 runs (80 atoms, 12 k-points, bands at 26 k-points): 29 to 47 s each on 16 vCPUs (Intel Xeon), summing to 1.8 min.", "Together these used 4.4 vCPU-hours."]}}